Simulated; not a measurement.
{"reaction": "[Cu(H₂O)₆]²⁺ + CH₄N₂O ⇌ [Cu(CH₄N₂O)(H₂O)₅]²⁺ + H₂O", "what": "Binding of CH₄N₂O, to give Cu(II) with 1 × urea, at a net charge of +2", "ligand": {"name": "urea", "as_a_neutral_molecule": "CH₄N₂O", "SMILES_without_its_movable_protons,_and_with_its_donors_numbered": "[NH2:2]C([NH2:3])=[O:1]"}, "about": "An equilibrium in water at 25 °C and infinite dilution, of the sort that decides what wet etches, cleans and polishes dissolve and keep in solution. A complex here has one central atom, and is given in its lowest form found, with whatever number of bound waters that has. Ions and ligands are crossed to fill series, so many of these species would really precipitate, polymerise or react further, or form too slowly to be seen, and none of that is considered.", "series": ["Binding of CH₄N₂O, to give M(II) with 1 × urea, at a net charge of +2", "Binding of L, with a charge of 0, to give Cu(II) with 1 × L, at a net charge of +2", "Binding of CH₄N₂O, to give Cu(II) with n × urea, at a net charge of +2"], "method": {"solvent": "There are two models of the water, both inside a continuum. The fuller one gives each solute 12 explicit outer waters, beyond any that are bound to its centre. The other has no outer waters. The continuum has no hydrogen bonds, and hydrates small or highly charged ions too weakly, so without outer waters a reaction that neutralises charge is often too favourable by many powers of ten.", "structures": "The learned potential OrbMol-v2, with a cheap continuum and corrections from DFT, searched the number of bound waters, the donors, the protons' places, the shape and the conformation. The lowest forms were then relaxed in B3LYP-D4 by PySCF, in C-PCM water with SMD's radii, with def2-SVP on H to F, def2-TZVP on heavier atoms (less the main groups' f functions), and diffuse functions on N, chalcogens and halogens. They were ranked by their free energy in ωB97M-V, the main method, less 8 kJ/mol for each bound water, which is our estimate of its gain from outer waters. The lowest was given outer waters, as were any close second and any likely form with one or two more bound waters, which may last only among outer ones. The lowest of those was then taken, by that method and the potential's vibrations, or by DFT's own where those were in doubt. It's used in every method. The model with no outer waters uses the form from which that cluster was begun, which needn't be its own lowest. Except under its clusters, a species is described below as it is with no outer waters.", "outer_waters": "The learned potential searched about 250 arrangements of the outer waters on that form, and B3LYP-D4 relaxed the whole of the likeliest cluster in which the solute keeps its protons and ligands. Its vibrations are from one-sided differences of DFT's forces, less the potential's estimate of their anharmonic error. A solute X has the chemical potential of X(H₂O)₁₂, less that of (H₂O)₁₂ at a twelfth of the liquid's concentration. One minimum so stands for the liquid's many arrangements. Bound waters may come off as it relaxes, which leaves more than 12 outer ones, and those further ones are subtracted at water's own chemical potential. The solute's conformation isn't searched again among the waters, so it may keep an inner hydrogen bond that they would really open. A free ligand, or an ion with only water's ligands, usually has the mean of two or three independent searches. Any CCSD(T) value with outer waters is ωB97M-V's, plus what CCSD(T) changes in the reaction without them, in which each proton is for this counted as H₃O⁺ less H₂O. There is none if a species has another form among the waters.", "free_energies": "All methods share the terms for nuclear motion: a rigid rotor with B3LYP-D4's unscaled harmonic vibrations, from differences of its forces, with Grimme's free-rotor entropy for modes under about 100 cm⁻¹. Small imaginary wavenumbers, which waters' nearly free turns often give, count as real. The terms include the spin's multiplicity and the symmetry number, which for a complex and its clusters is that of its donors on the nearest ideal polyhedron, halved if it's chiral and its ligand isn't. A linear complex has the whole molecule's, if that is larger. Other forms, conformers and orbital degeneracy aren't counted. Solutes are at 1 mol/L, and water is the pure liquid.", "energies": "Final energies are single points by PySCF, in the def2-TZVPD basis with density fitting, in SMD's continuum of water at 25 °C, with SMD18's radii for Br and I and at least 2 Å for each metal. Elements past Kr have def2's scalar-relativistic core potentials, and there is no other relativity, no spin–orbit coupling and no counterpoise correction. The second continuum is C-PCM, with 1.2 times the van der Waals radii (1.32 Å for H, and at least 2.4 Å for metals) and no surface tensions. The values in a vacuum are on the same structures. There most ions with two or more negative charges don't bind their last electrons, which only the basis holds in. Open shells are unrestricted. Several fillings of the centre's open shell were tried where its levels lie close.", "water": "With outer waters, a water molecule's chemical potential is the step from (H₂O)₁₂ to (H₂O)₁₃, by the means of about 16 searches of each. Without them, it's that of one molecule in the continuum, at 55.34 mol/L.", "properties": "Charges, spins and Wiberg's bond orders are of ωB97M-V's orbitals in SMD, in intrinsic atomic orbitals that are built on the free atoms' Hartree–Fock orbitals. The frontier levels are that calculation's too, where the lowest empty one is often a diffuse state, and the dipole is about the centre of mass.", "tests": "Of 464 species that were searched again with twice the starts, 13 came out over 14 kJ/mol lower with outer waters, which is 2.5 powers of ten in a constant, and 13 as much higher. The largest fall was 25 kJ/mol. Of 925 searches of outer waters on ions that had several, 1 ended over 25 kJ/mol above their middle one, or the lower of two. Such a stray is left out, but wouldn't be noticed in a complex with a ligand, which nearly always has only one. In 189 reactions with no outer waters, ωB97M-V/def2-QZVPPD was 2.9 kJ/mol from the main method on average (4.2% of their free energies' mean size). In 189 reactions with no outer waters, ωB97M-V by Psi4 was 0.9 kJ/mol from the main method on average (1.3% of their free energies' mean size).", "runs": "The runs below include those on rival forms, whose warnings needn't apply to the forms that are used."}, "results": [{"model": "with 12 outer waters", "equation": "[Cu(H₂O)₆]²⁺ + CH₄N₂O ⇌ [Cu(CH₄N₂O)(H₂O)₅]²⁺ + H₂O", "known_error": "Against 553 binding constants that were measured, or follow from measured constants, ωB97M-V's values with 12 outer waters were 2.5 powers of ten off on average (50% of their mean size), with a mean error of +1.8. The other methods' average misses were: PBE0-D3(BJ) 3.3, r²SCAN-D4 2.9, CCSD(T) 2.5 (on 131). Between like-charged cases that differ only in the ion or the ligand, the 2741 changes were off by 67% of their measured mean size, and 92% of the 1754 of a power of ten or more had the right sign. Within one oxidation state, the 2708 changes were off by 67% of their measured mean size, and 92% of the 1736 of a power of ten or more had the right sign. The check of ωB97M-V, whose marks were 2 powers of ten, 50% and 85%, was missed. For the 270 with a ligand that we class, like this one, as binding by one donor, the mean error was +0.3, with a standard deviation of 1.9. For the 78 with this case's charges, the mean error was +2.4, with a standard deviation of 1.8. For the 59 with this ion, the mean error was +2.8, with a standard deviation of 2.0. Too few have this ligand to give an error for those.", "scatter": "Independent searches of one solute's outer waters scatter by about 6 kJ/mol, which here is a standard deviation of about 1.3 in the value.", "log₁₀ K of binding": {"ωB97M-V": 0.8, "PBE0-D3(BJ)": 0.8, "r²SCAN-D4": 0.4}, "agreement": "The 3 methods agree in sign, and span 0.4. They share the structures and the model of the water, whose errors aren't in that spread."}, {"model": "with no outer waters", "equation": "[Cu(H₂O)₆]²⁺ + CH₄N₂O ⇌ [Cu(CH₄N₂O)(H₂O)₅]²⁺ + H₂O", "known_error": "Against 553 binding constants that were measured, or follow from measured constants, ωB97M-V's values with no outer waters were 9.3 powers of ten off on average (185% of their mean size), with a mean error of +9.3. The other methods' average misses were: PBE0-D3(BJ) 10.0, r²SCAN-D4 10.1, LC-ωPBE-D3(BJ) 10.4, CCSD(T) 9.1 (on 188). Between like-charged cases that differ only in the ion or the ligand, the 2741 changes were off by 121% of their measured mean size, and 93% of the 1754 of a power of ten or more had the right sign. Within one oxidation state, the 2708 changes were off by 120% of their measured mean size, and 93% of the 1736 of a power of ten or more had the right sign. The check of ωB97M-V, whose marks were 2 powers of ten, 50% and 85%, was missed. For the 270 with a ligand that we class, like this one, as binding by one donor, the mean error was +6.9, with a standard deviation of 5.1. For the 78 with this case's charges, the mean error was +4.3, with a standard deviation of 3.5. For the 59 with this ion, the mean error was +9.6, with a standard deviation of 5.4. Too few have this ligand to give an error for those.", "log₁₀ K of binding": {"ωB97M-V": 2.5, "PBE0-D3(BJ)": 2.8, "r²SCAN-D4": 3.1, "LC-ωPBE-D3(BJ)": 2.8}, "agreement": "The 4 methods agree in sign, and span 0.6, or 24% of ωB97M-V's value. They share the structures and the model of the water, whose errors aren't in that spread.", "in_another_continuum": {"ωB97M-V in C-PCM": 3.8}}], "free_energy's_parts_kJ_per_mol": {"ωB97M-V energy in a vacuum": -141.0, "ωB97M-V SMD solvation": 111.2, "B3LYP-D4 nuclear motion, with spin and symmetry": 15.7, "total with no outer waters": -14.2, "ωB97M-V change to the model with outer waters": 9.9, "total with 12 outer waters": -4.3}, "species": [{"species": "[Cu(H₂O)₆]²⁺", "spin": "doublet", "spins_tried": ["doublet"], "ωB97M-V_⟨S²⟩": 0.751, "coordination_number": 6, "shape": "octahedral", "bonds_to_the_centre": [{"donor": "H₂O", "B3LYP-D4_lengths_Å": [2.022, 2.025, 2.027, 2.028, 2.302, 2.309], "ωB97M-V_bond_orders": [0.18, 0.18, 0.18, 0.18, 0.07, 0.07]}], "ωB97M-V_charges_e": {"Cu": 1.49, "H₂O, on average": 0.09}, "ωB97M-V_spin_on_the_centre": 0.81, "most_positive_proton": {"on": "O", "ωB97M-V_charge_e": 0.442, "B3LYP-D4_bond_length_Å": 0.973}, "ωB97M-V_levels_eV": {"highest filled": -11.1, "lowest empty": -1.126}, "ωB97M-V_dipole_D": 3.8, "ωB97M-V_SMD_solvation_energy_kJ_per_mol": -919.8, "B3LYP-D4_zero_point_energy_kJ_per_mol": 385.2, "B3LYP-D4_symmetric_stretch_of_the_bonds_to_the_centre_cm⁻¹": 373, "symmetry_number": 24, "searched": {"relaxations by the learned potential": 264, "constitutions ranked by DFT": 8, "forms that DFT began to relax": 6}, "other_forms": [{"form": "[Cu(H₂O)₅]²⁺", "spin": "doublet", "shape": "square pyramidal", "donors": {"H₂O": 5}, "free_energy_above_it_with_no_outer_waters_kJ_per_mol": {"ωB97M-V": 5.5, "PBE0-D3(BJ)": 2.9, "r²SCAN-D4": 5.8, "LC-ωPBE-D3(BJ)": -0.2}}, {"form": "[Cu(H₂O)₄]²⁺", "spin": "doublet", "shape": "square planar", "donors": {"H₂O": 4}, "free_energy_above_it_with_no_outer_waters_kJ_per_mol": {"ωB97M-V": 33.1, "PBE0-D3(BJ)": 29.0, "r²SCAN-D4": 35.6, "LC-ωPBE-D3(BJ)": 23.6}}], "its_clusters_with_outer_waters": [{"hydrogen_bonds_given_to_the_outer_waters": 12, "hydrogen_bonds_taken_from_them": 5, "ωB97M-V_charge_on_them_e": 0.58, "B3LYP-D4_bonds_to_the_centre_Å": {"H₂O": [2.018, 2.023, 2.03, 2.035, 2.403, 2.435]}, "ωB97M-V_chemical_potential_less_that_with_no_outer_waters_kJ_per_mol": -25.5}, {"hydrogen_bonds_given_to_the_outer_waters": 12, "hydrogen_bonds_taken_from_them": 4, "ωB97M-V_charge_on_them_e": 0.6, "B3LYP-D4_bonds_to_the_centre_Å": {"H₂O": [1.963, 1.994, 2.066, 2.082, 2.33, 2.508]}, "ωB97M-V_chemical_potential_less_that_with_no_outer_waters_kJ_per_mol": -27.8}, {"hydrogen_bonds_given_to_the_outer_waters": 12, "hydrogen_bonds_taken_from_them": 4, "ωB97M-V_charge_on_them_e": 0.62, "B3LYP-D4_bonds_to_the_centre_Å": {"H₂O": [2.004, 2.019, 2.022, 2.033, 2.425, 2.428]}, "ωB97M-V_chemical_potential_less_that_with_no_outer_waters_kJ_per_mol": -25.9}]}, {"species": "CH₄N₂O", "spin": "singlet", "most_positive_proton": {"on": "N", "ωB97M-V_charge_e": 0.345, "B3LYP-D4_bond_length_Å": 1.014}, "ωB97M-V_most_negative_donor's_charge_e": -0.74, "ωB97M-V_levels_eV": {"highest filled": -10.119, "lowest empty": 1.067}, "ωB97M-V_dipole_D": 6.55, "ωB97M-V_SMD_solvation_energy_kJ_per_mol": -63.9, "B3LYP-D4_zero_point_energy_kJ_per_mol": 162.2, "symmetry_number": 2, "searched": {"relaxations by the learned potential": 132, "constitutions ranked by DFT": 1, "forms that DFT began to relax": 2}, "its_clusters_with_outer_waters": [{"hydrogen_bonds_given_to_the_outer_waters": 4, "hydrogen_bonds_taken_from_them": 3, "ωB97M-V_charge_on_them_e": -0.08, "ωB97M-V_chemical_potential_less_that_with_no_outer_waters_kJ_per_mol": 9.9}, {"hydrogen_bonds_given_to_the_outer_waters": 2, "hydrogen_bonds_taken_from_them": 3, "ωB97M-V_charge_on_them_e": -0.14, "ωB97M-V_chemical_potential_less_that_with_no_outer_waters_kJ_per_mol": 6.2}, {"hydrogen_bonds_given_to_the_outer_waters": 1, "hydrogen_bonds_taken_from_them": 3, "ωB97M-V_charge_on_them_e": -0.14, "ωB97M-V_chemical_potential_less_that_with_no_outer_waters_kJ_per_mol": 19.6}]}, {"species": "[Cu(CH₄N₂O)(H₂O)₅]²⁺", "spin": "doublet", "spins_tried": ["doublet"], "ωB97M-V_⟨S²⟩": 0.751, "coordination_number": 6, "shape": "octahedral", "opposite_each_other": ["H₂O and H₂O", "H₂O and H₂O", "H₂O and carbonyl O of CH₄N₂O"], "bonds_to_the_centre": [{"donor": "carbonyl O of CH₄N₂O", "B3LYP-D4_lengths_Å": [1.952], "ωB97M-V_bond_orders": [0.24]}, {"donor": "H₂O", "B3LYP-D4_lengths_Å": [2.023, 2.044, 2.047, 2.336, 2.369], "ωB97M-V_bond_orders": [0.17, 0.17, 0.17, 0.07, 0.06]}], "ωB97M-V_charges_e": {"Cu": 1.46, "CH₄N₂O": 0.11, "H₂O, on average": 0.08}, "ωB97M-V_spin_on_the_centre": 0.8, "most_positive_proton": {"on": "O", "ωB97M-V_charge_e": 0.441, "B3LYP-D4_bond_length_Å": 0.973}, "ωB97M-V_levels_eV": {"highest filled": -10.456, "lowest empty": -0.981}, "ωB97M-V_dipole_D": 4.24, "ωB97M-V_SMD_solvation_energy_kJ_per_mol": -841.8, "B3LYP-D4_zero_point_energy_kJ_per_mol": 489.2, "symmetry_number": 4, "searched": {"relaxations by the learned potential": 176, "constitutions ranked by DFT": 22, "forms that DFT began to relax": 9}, "other_forms": [{"form": "[Cu(CH₄N₂O)(H₂O)₄]²⁺", "spin": "doublet", "shape": "square pyramidal", "donors": {"carbonyl O of CH₄N₂O": 1, "H₂O": 4}, "free_energy_above_it_with_no_outer_waters_kJ_per_mol": {"ωB97M-V": 8.0, "PBE0-D3(BJ)": 4.8, "r²SCAN-D4": 7.8, "LC-ωPBE-D3(BJ)": 1.5}}], "B3LYP-D4_harmonic_wavenumbers_cm⁻¹": "10i 33 53 68 76 79 86 105 107 122 127 143 162 166 168 189 196 202 217 223 226 291 315 320 358 373 378 390 393 474 501 507 520 546 638 642 654 665 696 772 1044 1070 1142 1502 1555 1569 1572 1577 1581 1584 1616 1633 3419 3567 3640 3696 3731 3735 3736 3758 3763 3806 3810 3812 3840 3840", "B3LYP-D4_atoms_Å": "Cu 0.000 0.000 0.000; N 2.471 -1.761 1.316; C 1.239 -2.021 1.769; N 1.075 -2.909 2.764; O 0.204 -1.450 1.290; H 3.279 -2.246 1.695; H 2.587 -1.138 0.512; H 0.141 -3.089 3.116; H 1.862 -3.409 3.168; O -2.227 0.293 0.643; O 2.186 0.043 -0.911; O -0.482 -1.374 -1.438; O -0.421 1.471 -1.323; O 0.579 1.362 1.410; H -2.363 0.066 1.577; H -2.835 -0.289 0.160; H 2.632 0.905 -0.921; H 2.264 -0.297 -1.817; H -0.853 -2.191 -1.064; H -1.141 -1.053 -2.077; H 0.365 1.976 -1.595; H -1.048 2.127 -0.975; H 1.286 1.039 1.994; H 0.909 2.197 1.037", "its_clusters_with_outer_waters": [{"hydrogen_bonds_given_to_the_outer_waters": 11, "hydrogen_bonds_taken_from_them": 4, "ωB97M-V_charge_on_them_e": 0.54, "B3LYP-D4_bonds_to_the_centre_Å": {"carbonyl O of CH₄N₂O": [2.025], "H₂O": [1.992, 2.006, 2.058, 2.404, 2.432]}, "ωB97M-V_chemical_potential_less_that_with_no_outer_waters_kJ_per_mol": -13.6}], "the_first_cluster's_B3LYP-D4_atoms_Å": "Cu 0.000 0.000 0.000; N 2.712 -1.608 1.115; C 1.576 -1.839 1.804; N 1.645 -2.616 2.896; O 0.465 -1.318 1.466; H 3.533 -2.169 1.345; H 2.625 -1.200 0.177; H 0.810 -2.781 3.448; H 2.524 -3.073 3.140; O -2.264 0.339 0.733; O 2.112 -0.101 -1.201; O -0.469 -1.566 -1.163; O -0.521 1.321 -1.490; O 0.524 1.456 1.254; H -2.562 0.137 1.646; H -2.887 -0.138 0.138; H 2.692 0.695 -1.182; H 1.989 -0.327 -2.134; H -1.092 -2.206 -0.729; H -0.955 -1.262 -1.972; H 0.215 1.952 -1.696; H -1.262 1.904 -1.176; H 1.487 1.436 1.499; H 0.327 2.385 0.968; O -0.007 3.987 0.434; H 0.517 3.945 -0.402; H 0.351 4.728 0.947; O 4.468 -3.463 2.655; H 5.194 -3.162 3.223; H 4.707 -4.371 2.411; O -2.447 2.853 -0.327; H -1.743 3.401 0.077; H -2.507 2.051 0.244; O 4.078 2.339 4.159; H 3.576 2.053 4.938; H 4.996 2.096 4.358; O -1.794 -2.572 2.490; H -2.376 -1.867 2.843; H -0.993 -2.086 2.188; O 3.593 2.160 -0.711; H 3.568 1.954 0.257; H 4.525 2.272 -0.951; O 3.145 1.306 1.817; H 3.269 0.339 1.813; H 3.496 1.639 2.681; O -3.800 -1.081 -1.083; H -4.766 -1.136 -1.035; H -3.457 -1.950 -0.765; O -2.004 -0.466 -3.134; H -1.592 0.361 -2.817; H -2.775 -0.599 -2.538; O -2.368 -3.162 -0.061; H -2.250 -3.039 0.921; H -2.403 -4.116 -0.222; O -3.212 -0.292 3.296; H -4.176 -0.246 3.392; H -2.857 0.177 4.068; O 1.363 3.261 -1.801; H 1.518 3.736 -2.631; H 2.247 2.956 -1.479"}], "run_times": ["a search by a learned potential (OrbMol-v2, with a cheap continuum), with single points by B3LYP-D4 in C-PCM water in PySCF, 3 runs (3 to 19 atoms): 18 to 197 s each on 8 vCPUs (AMD EPYC).", "relaxation of the likeliest forms by B3LYP-D4 in C-PCM water, in PySCF, 2 runs (19 to 24 atoms): 597 to 1,693 s each on 8 vCPUs (AMD EPYC, Intel Xeon).", "a search by a learned potential (OrbMol-v2, with a cheap continuum), with single points and forces by B3LYP-D4 in C-PCM water in PySCF, 2 runs (19 to 24 atoms): 230 to 936 s each on 8 vCPUs (AMD EPYC).", "relaxation of the likeliest forms by B3LYP-D4 in C-PCM water, in PySCF, 2 runs (3 to 8 atoms): 17 to 35 s each on 4 vCPUs (AMD EPYC).", "vibrations by B3LYP-D4 in C-PCM water, in PySCF, 2 runs (3 to 8 atoms): 5 to 46 s each on 4 vCPUs (AMD EPYC, Intel Xeon).", "def2-TZVPD single points in PySCF, in four functionals in SMD water, and in ωB97M-V also in C-PCM and a vacuum, 10 runs (3 to 24 atoms): 11 to 1,179 s each on 4 vCPUs (AMD EPYC, Intel Xeon).", "vibrations by B3LYP-D4 in C-PCM water, in PySCF, 5 runs (13 to 24 atoms): 98 to 767 s each on 16 vCPUs (AMD EPYC, Intel Xeon).", "a search of outer waters by a learned potential (OrbMol-v2, with a cheap continuum), 7 runs (44 to 60 atoms): 619 to 1,164 s each on 32 vCPUs (AMD EPYC).", "relaxation with outer waters by B3LYP-D4 in C-PCM water, in PySCF, 6 runs (44 to 55 atoms): 217 to 1,263 s each on 16 vCPUs (AMD EPYC).", "vibrations with outer waters by B3LYP-D4 in C-PCM water, in PySCF, 16 runs (44 to 60 atoms): 1,134 to 2,672 s each on 32 vCPUs (AMD EPYC, Intel Xeon).", "def2-TZVPD single points in PySCF, in three functionals in SMD water, 3 runs (55 atoms): 1,244 to 1,498 s each on 16 vCPUs (AMD EPYC).", "def2-TZVPD single points in PySCF, in three functionals in SMD water, 3 runs (44 atoms): 898 to 1,211 s each on 8 vCPUs (AMD EPYC, Intel Xeon).", "relaxation with outer waters by B3LYP-D4 in C-PCM water, in PySCF (60 atoms): 1,063 s on 32 vCPUs (AMD EPYC).", "def2-TZVPD single points in PySCF, in three functionals in SMD water (60 atoms): 1,384 s on 32 vCPUs (Intel Xeon)."]}